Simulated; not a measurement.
{"step": "Rh(EtCp)(chd)* → Rh(cyclo[CH2CHCHCHCHCH])(EtCp)* + H*", "abbreviations": {"EtCp": "ethylcyclopentadienyl, C7H9", "chd": "1,3-cyclohexadiene, C6H8"}, "face": "Rh(211)", "about": "Part of a network of reactions for the thermal atomic layer deposition of Rh on itself. The slab was cut from the crystal at rev-vdW-DF2's lattice (a = 3.811 Å), and is 8.4 Å thick, with its lowest 50% of atoms held. It has (111) terraces three atoms wide, between (100) steps. In rev-vdW-DF2's tests of this slab with Cl, CO and an adatom, a finer k-mesh than the energies' moved an energy of adsorption by up to 0.02 eV (1.3%), a wider cell (where the site was the same) by 0.006 eV (0.4%), and more held layers by 0.03 eV (1.7%), where the percentages are of those energies' mean size. The clean slab has no moment in rev-vdW-DF2, but r²SCAN+rVV10 has a magnetic state that is 2 meV an atom lower, which isn't used.", "method": "Plane-wave PAW DFT in our DFT code. rev-vdW-DF2 made the structures and vibrations, from starts that learned potentials proposed, and r²SCAN+rVV10, optB88-vdW and RPBE are single points on those structures. optB88-vdW is close kin to rev-vdW-DF2, so their agreement shows little, and RPBE has no dispersion, so it binds large fragments too weakly. A star marks what is adsorbed. Each fragment is alone in its cell on a clean face, where a film that grows is crowded and rough. Energies are electronic, with no zero-point energy unless they say so. The slab is Rh120, with its lowest 60 atoms held, in a cell of 1.78 nm² by 25 Å, with a dipole correction. Its k-mesh is 2×2 shifted for structures and 2×2 shifted for energies, which are extrapolated from a Gaussian smearing of 0.2 eV. Each energy had a search for lower electronic states. rev-vdW-DF2's also tested for a magnet, and the other methods have spin only where it found one. Wavenumbers are with the slab held still, so by the reduced mass the stretch of a bond to one of its atoms is too low, by up to about half where that atom is much the lighter. Reactants and products are each at their lowest found, and apart, from runs that aren't among those timed here. For a metal complex that any cycle doses, a whole silane, H2, O2, O3 and N2O, that is only among the forms in which it lands from the gas. Free molecules and solids were relaxed in rev-vdW-DF2 too, in cells and meshes of their own, and each method has one cutoff for them and the slab. Atoms count as bonded within 1.22 times the sum of their covalent radii plus 0.1 Å, and hollows of different stacking aren't told apart.", "search": "The learned potential PET-MAD began 18 scans and 40 guesses with the bonds half made, and refined the lowest, which it also tried at 24 other places. Another learned potential climbed from 32 copies of the lowest tops. DFT tried 1 of the lowest paths, and a lower one may exist. Moves between sites and conformers are taken to be faster than the step. One calculator jumped between all these structures, which is the likely cause of any warning on its trajectory's energy.", "known_errors": ["Against 15 barriers of small molecules on Ru, Rh, Ir and NiAl, derived from measurements (three are those of functionals that match molecular beams, one of them RPBE), the mean absolute error was 0.41 eV (46% of the mean size) in rev-vdW-DF2, 0.50 (55%) in r²SCAN+rVV10, 0.35 (39%) in optB88-vdW and 0.16 (18%) in RPBE. On average rev-vdW-DF2 put the 7 from the gas 0.56 eV (77%) too low, the 5 splittings on the surface 0.29 eV (31%) too low and the 3 recombinations 0.28 eV (22%) too high. In rev-vdW-DF2, 29 differences between them of over 0.2 eV (0.87 on average) were 58% off, and 86% had the right sign. So rev-vdW-DF2 missed our pass mark (0.2 eV and 25%, with differences under 50% off and 85% right in sign). RPBE met it. Trends between faces are barely tested. No measured case had a halogen, a precursor or a large ligand, or was on Mo or a silicide.", "In all 26 whole reactions that were checked against tabulated enthalpies (of metal halides, carbonyls and RuO₄), all four methods put the way from the gaseous precursor to the film too far uphill, by a mean 1.6 to 1.9 eV a molecule (47% to 57% of the mean size). Their spread doesn't show this error, and how it's shared among the steps is unknown.", "A random 162 steps were searched again on PET-MAD alone, about three times as hard and from another seed. In rev-vdW-DF2 its top was over 0.1 eV lower (about 14% of a typical barrier) in 24, and that much higher in 11. Only 10 of the lower ones were converged saddles that lead to the products, and those were at most 0.5 eV lower.", "As a test of the program alone, VASP made r²SCAN+rVV10 single points on the same structures for 1099 steps of smaller fragments without spin. Its barriers differed from our DFT code's by a mean 0.004 eV (0.6% of their mean size), and by at most 0.03."], "outcome": "The top is a saddle that was converged on DFT's forces, with a negative curvature along its mode. DFT relaxations from its two sides gave the structures before and after it. Those could stop at 0.05 eV/Å, so either may be a shelf and no true minimum.", "top_above_the_reactants_eV": {"rev-vdW-DF2": 0.55, "r²SCAN+rVV10": 0.56, "optB88-vdW": 0.63, "RPBE": 0.62, "range": "0.08 eV, 14% of their mean size (0.08 eV without RPBE)"}, "top_above_the_free_molecule_eV": {"rev-vdW-DF2": -3.08, "r²SCAN+rVV10": -3.68, "optB88-vdW": -2.93, "RPBE": 0.18, "range": "3.86 eV, 156% of their mean size (0.75 eV without RPBE)", "signs": "differ, but only by RPBE's"}, "reaction_energy_eV": {"rev-vdW-DF2": -1.68, "r²SCAN+rVV10": -1.86, "optB88-vdW": -1.62, "RPBE": -1.75, "range": "0.24 eV, 14% of their mean size (0.24 eV without RPBE)", "signs": "agree"}, "rates": {"about": "By transition-state theory, at kT/h over the highest in free energy of the top and the two sides, with no tunnelling, diffusion or count of equivalent paths. Where two fragments meet, a constant is per site, and is to be multiplied by both coverages. The adsorbate's atoms vibrate harmonically on a rigid slab, with imaginary modes and those under 50 cm⁻¹ raised to that, which understates the entropy of what is loosely bound.", "°C": [200, 300, 400], "forward": {"rev-vdW-DF2_zero_point_change_to_the_top_eV": -0.16, "rev-vdW-DF2_prefactor_over_the_top_at_300_°C_per_s": "1.1e+13", "log10_rate_constant_per_s": {"rev-vdW-DF2": [8.8, 9.6, 10.2], "r²SCAN+rVV10": [8.7, 9.5, 10.1], "optB88-vdW": [7.9, 8.8, 9.5], "RPBE": [8.0, 8.9, 9.6], "range": [0.9, 0.8, 0.7], "range_without_RPBE": [0.9, 0.8, 0.7]}}, "backward": {"rev-vdW-DF2_zero_point_change_to_the_top_eV": -0.09, "rev-vdW-DF2_prefactor_over_the_top_at_300_°C_per_s": "3.2e+13", "log10_rate_constant_per_s": {"rev-vdW-DF2": [-9.4, -5.3, -2.4], "r²SCAN+rVV10": [-11.4, -7.0, -3.9], "optB88-vdW": [-9.6, -5.5, -2.6], "RPBE": [-10.9, -6.5, -3.5], "range": [2.0, 1.7, 1.5], "range_without_RPBE": [2.0, 1.7, 1.5]}}, "from_the_gas": {"about": "Of an ideal gas that is trapped at every collision, and then either leaves or takes this step, on 15 sites a nm².", "collisions_per_site_and_s_at_10_Pa": [4900.0, 4400.0, 4100.0], "log10_chance_per_collision": {"rev-vdW-DF2": [0.0, 0.0, 0.0], "r²SCAN+rVV10": [0.0, 0.0, 0.0], "optB88-vdW": [0.0, 0.0, 0.0], "RPBE": [-5.1, -5.2, -5.1], "range": [5.1, 5.2, 5.1], "range_without_RPBE": [0.0, 0.0, 0.0]}}}, "in_rev-vdW-DF2": {"apart": {"Rh(EtCp)(chd)*": "Rh to 5 Rh; C to 1 Rh (×4); C to 2 Rh", "Rh(cyclo[CH2CHCHCHCHCH])(EtCp)*": "Rh to 5 Rh; C to 1 Rh (×9)", "H*": "H to 2 Rh"}, "along_the_path": {"before": {"eV_against_the_top_on_the_structures_mesh": -0.54, "parting_C27–H28_Å": 1.13, "bonded": "Rh to 5 Rh; C to 1 Rh (×4); C to 2 Rh"}, "top": {"eV_against_the_top_on_the_structures_mesh": 0.0, "parting_C27–H28_Å": 1.51, "bonded": "Rh to 5 Rh; C to 1 Rh (×5); C to 2 Rh; H to 1 Rh"}, "after": {"eV_against_the_top_on_the_structures_mesh": -1.7, "parting_C27–H28_Å": 2.59, "bonded": "Rh to 5 Rh; C to 1 Rh (×6); C to 2 Rh; H to 2 Rh"}}, "at_the_top": {"bonds_to_the_slab_Å": {"Rh1–Rh(s)": [2.62, 2.67, 2.67, 2.72, 2.85], "C9–Rh(s)": [2.15], "C10–Rh(s)": [2.15, 2.42], "C18–Rh(s)": [2.15], "C20–Rh(s)": [2.38], "C22–Rh(s)": [2.12], "C27–Rh(s)": [2.34], "H28–Rh(s)": [1.69]}, "own_bonds_Å": {"C2–C6": 1.53, "C6–C9": 1.51, "C9–C10": 1.47, "Rh1–C12": 2.35, "C10–C12": 1.48, "Rh1–C14": 2.13, "C12–C14": 1.42, "Rh1–C16": 2.34, "C9–C16": 1.47, "C14–C16": 1.44, "C18–C20": 1.44, "C20–C22": 1.44, "C22–C24": 1.52, "C24–C27": 1.54, "Rh1–C30": 2.33, "C18–C30": 1.47, "C27–C30": 1.52}, "bader_charge_e": -0.24, "bader_charges_e": {"Rh1": 0.21, "C2": 0.02, "C6": 0.07, "C9": -0.06, "C10": -0.15, "C12": -0.06, "C14": -0.08, "C16": -0.1, "C18": -0.07, "C20": -0.11, "C22": -0.09, "C24": 0.04, "C27": -0.09, "C30": -0.09}, "work_function_eV": {"clean": 5.14, "with_it": 4.21}, "d_band_centre_of_the_bonded_atoms_when_clean_eV": -1.72, "largest_move_of_a_slab_atom_Å": 0.13, "wavenumbers_cm-1": "891i 58 64 79 94 100 111 129 146 152 169 175 205 220 223 257 276 289 306 375 395 403 420 487 518 530 532 537 577 654 729 746 760 768 793 797 813 821 837 859 862 871 891 905 949 956 967 973 995 1028 1032 1033 1041 1063 1095 1098 1120 1152 1170 1194 1215 1247 1261 1292 1300 1311 1311 1347 1350 1360 1366 1368 1403 1406 1418 1430 1639 2630 2804 2841 2873 2910 2916 2932 2935 2941 2967 2970 2989 3005 3090 3100 3111", "structure_Å": "Rh1 0.00 0.00 0.90; C2 -4.57 -0.73 2.76; H3 -5.53 -0.76 3.31; H4 -4.78 -1.01 1.71; H5 -3.91 -1.50 3.19; C6 -3.95 0.67 2.83; H7 -4.62 1.40 2.34; H8 -3.88 0.98 3.89; C9 -2.57 0.80 2.24; C10 -2.02 2.07 1.74; H11 -2.55 3.04 1.97; C12 -0.56 2.01 1.98; H13 0.11 2.85 1.81; C14 -0.27 0.89 2.81; H15 0.60 0.77 3.45; C16 -1.43 0.04 2.76; H17 -1.54 -0.89 3.32; C18 1.76 -2.48 1.36; H19 0.78 -2.97 1.34; C20 2.88 -3.36 1.48; H21 2.66 -4.44 1.47; C22 4.16 -2.94 2.00; H23 4.73 -3.72 2.53; C24 4.18 -1.58 2.69; H25 5.20 -1.16 2.71; H26 3.90 -1.75 3.75; C27 3.19 -0.57 2.10; H28 3.67 0.55 1.21; H29 3.14 0.29 2.79; C30 1.78 -1.11 1.89; H31 1.23 -1.07 2.85; Rh(s) -0.32 1.26 -1.44; Rh(s) 0.19 -1.40 -1.36; Rh(s) 2.04 0.40 -0.70; Rh(s) -2.48 0.77 0.09; Rh(s) -1.96 -1.88 0.03; Rh(s) -3.04 3.46 0.04; Rh(s) 2.55 -2.34 -0.64; Rh(s) 5.03 -3.14 0.08; Rh(s) 4.37 -0.50 0.09"}}, "notes": ["Whatever has over nine atoms other than H is in a wider cell than the rest. Each energy is taken against its own cell's clean slab.", "Past the top further bonds part, to give Rh(EtCp)* + cyclo[CH2CHCHCHCHCH]* + H*, so the path doesn't end at the equation's products, and any backward rate follows only from detailed balance."], "doubts": ["Some of these results are doubtful; see the notes after them."], "notes_on_the_results": {"doubts": ["Rh(EtCp)(chd)* has a ring that lies on the slab, and holds its Rh by only one carbon, so it's well on the way to splitting.", "Rh(cyclo[CH2CHCHCHCHCH])(EtCp)* is 0.75 eV higher in rev-vdW-DF2 in the lowest pose found with no bond past the usual limit.", "Rh(cyclo[CH2CHCHCHCHCH])(EtCp)* has a ring that lies on the slab, and holds its Rh by only one carbon, so it's well on the way to splitting."]}, "run_times": ["a search for a fragment's poses with the learned potential PET-MAD (151 atoms): 2,870 s on 16 vCPUs (Intel Xeon).", "a search for a step's saddles with the learned potential PET-MAD (151 atoms): 3,382 s on 16 vCPUs (Intel Xeon).", "rev-vdW-DF2 search for a saddle and its ends in our DFT code, with the learned potential PET-MAD choosing the steps (151 atoms): 7,071 s on 16 vCPUs (Intel Xeon).", "rev-vdW-DF2 relaxation of a slab in our DFT code (120 atoms): 124 s on 16 vCPUs (AMD EPYC).", "rev-vdW-DF2 single point on a slab in our DFT code, with a search for lower electronic states, 3 runs (120 to 151 atoms): 351 to 678 s each on 16 vCPUs (AMD EPYC, Intel Xeon).", "r²SCAN+rVV10 single point on a slab in our DFT code, with a search for lower electronic states, 2 runs (120 to 151 atoms): 295 to 381 s each on 16 vCPUs (AMD EPYC).", "optB88-vdW single point on a slab in our DFT code, with a search for lower electronic states, 2 runs (120 to 151 atoms): 85 to 178 s each on 16 vCPUs (AMD EPYC, Intel Xeon).", "RPBE single point on a slab in our DFT code, with a search for lower electronic states, 2 runs (120 to 151 atoms): 174 to 295 s each on 16 vCPUs (Intel Xeon).", "searches for saddles and their ends with a learned potential, and not DFT (151 atoms): 37 s on one shared H100.", "rev-vdW-DF2 force constants of an adsorbate by finite differences in our DFT code, 6 runs (151 atoms): 1,595 to 2,254 s each on 16 vCPUs (AMD EPYC, Intel Xeon)."]}